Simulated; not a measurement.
{"formula": "CoC10O2N8H14", "space_group": "P-1", "property": "a calculation that gave no result", "of": {"calculation": "the dielectric response"}, "method": {"name": "the dielectric response, for the crystal as relaxed in r²SCAN+rVV10", "program": "dft"}, "notes": ["Perturbation theory here doesn't take r²SCAN+rVV10 with spin. So this calculation moves atoms for the vibrations and the Born charges, and takes the electronic permittivity from HSE06, or failing that from PBEsol. It also repeats the whole in PBEsol, for comparison.", "The remaining notes are on the crystal's structure and ground state.", "Without a U, the gap in r²SCAN+rVV10 of a compound with moments on an open d shell can be several times too narrow.", "r²SCAN+rVV10 can choose the wrong magnetic order, or give one to a crystal that really has none."], "structure": {"cell": {"a": 6.21, "b": 7.332, "c": 8.101, "alpha": 101.73, "beta": 105.94, "gamma": 100.51}, "sites": [["Co", "1a", 0, 0, 0], ["C", "2i", 0.1539, 0.8078, 0.5353], ["C", "2i", 0.2146, 0.6447, 0.9046], ["C", "2i", 0.2352, 0.3341, 0.8788], ["C", "2i", 0.4434, 0.1223, 0.288], ["C", "2i", 0.4333, 0.6867, 0.4036], ["O", "2i", 0.2357, 0.1231, 0.2607], ["N", "2i", 0.1723, 0.7903, 0.956], ["N", "2i", 0.2091, 0.1818, 0.9052], ["N", "2i", 0.273, 0.4942, 0.8361], ["N", "2i", 0.39, 0.7943, 0.5573], ["H", "2i", 0.0395, 0.6643, 0.5037], ["H", "2i", 0.096, 0.8719, 0.4259], ["H", "2i", 0.1454, 0.896, 0.6574], ["H", "2i", 0.3831, 0.3061, 0.5636], ["H", "2i", 0.335, 0.5361, 0.3651], ["H", "2i", 0.378, 0.7472, 0.291], ["H", "2i", 0.5019, 0.0489, 0.1829]], "relaxed_in": "r²SCAN+rVV10", "starting_structure": "a measured one from the Crystallography Open Database"}, "ground_state": {"method": "r²SCAN+rVV10", "program": "dft", "energy_above_hull_meV_per_atom": 226, "magnetic_order": "antiferromagnetic"}, "notes_on_the_results": {"notes": ["It was stopped before it finished.", "The remaining notes are on the crystal's structure and ground state.", "Its volume ends 8% smaller and its cell's c ends 6% shorter than in the measured structure from which it began. The calculation leaves out thermal and zero-point expansion."]}, "run_times": {"this_calculation": ["r²SCAN+rVV10 finite-difference Γ-point phonons with their ground state, unfinished (70 atoms, 24 k-points, spin-polarised): 14 h on 16 vCPUs (Intel Xeon)."]}}